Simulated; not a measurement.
{"formula": "Mg6Au5Ge", "space_group": "Cmmm", "property": "plasma frequency and Fermi velocity", "method": {"name": "r²SCAN", "program": "The DFT code and BoltzTraP2 26.3.1", "known_error": "In our tests on 28 metals, its plasma frequencies missed the measured ones by 13% in the median and were mostly too high, most of all in the magnets Fe and FeSn, at 1.7 and 2.6 times the measured."}, "notes": ["BoltzTraP2 interpolated the bands from 2940 irreducible k-points. The sums over the Fermi surface are at 300 K, without spin–orbit coupling. The plasma frequency is Drude's, unscreened. All electrons are taken to have one mean free path λ, which isn't calculated. Correlations that make electrons heavier are left out."], "structure": {"cell": {"a": 4.651, "b": 13.984, "c": 6.53}, "sites": [["Mg", "4k", 0, 0, 0.247], ["Mg", "8n", 0, 0.3314, 0.248], ["Au", "2b", 0.5, 0, 0], ["Au", "4i", 0, 0.1654, 0], ["Au", "4j", 0, 0.1671, 0.5], ["Ge", "2c", 0.5, 0, 0.5]], "relaxed_in": "r²SCAN", "starting_structure": "a calculated one from the Alexandria database"}, "values": {"plasma_frequency_eV": 6.57, "rms_fermi_velocity_1e5_m_per_s": 10.2, "resistivity_times_mean_free_path_1e-16_ohm_m2": 12.3, "lowest_plasma_frequency_eV": 6.05, "highest_plasma_frequency_eV": 7.02, "resistivity_times_mean_free_path_along_best_axis_1e-16_ohm_m2": 11.1, "resistivity_times_mean_free_path_along_worst_axis_1e-16_ohm_m2": 13.9}, "ground_state": {"method": "r²SCAN", "program": "dft", "energy_above_hull_meV_per_atom": 43, "magnetic_order": "none"}, "notes_on_the_results": {"notes": ["The plasma frequency is 7.02 eV along c, 6.60 along a and 6.05 along b, with a root mean square of 6.57. On their own k-mesh, these sums have 0.28 states per eV and atom at the Fermi level.", "The resistivity times λ is 11.1 × 10⁻¹⁶ Ω m² along c, 12.1 along a and 13.9 along b, with a harmonic mean of 12.3."]}, "run_times": {"this_property": ["r²SCAN single point with band energies, 11 runs (12 atoms, 192 k-points): from 8 s (bands at 72 k-points) to 33 s (bands at 1,134 k-points) on 16 vCPUs (AMD EPYC), summing to 3.8 min.", "BoltzTraP2, band interpolation and Boltzmann transport, 5 runs (12 atoms, 6 bands): from 12 s (72 irreducible k-points) to 79 s (2,940 irreducible k-points) on 4 vCPUs (AMD EPYC), summing to 2.4 min.", "Together these used 69 vCPU-minutes."]}}